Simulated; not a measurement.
{"formula": "TaP4", "space_group": "C2/c", "property": "plasma frequency and Fermi velocity", "method": {"name": "r²SCAN", "program": "The DFT code and BoltzTraP2 26.3.1", "known_error": "In our tests on 28 metals, its plasma frequencies missed the measured ones by 13% in the median and were mostly too high, most of all in the magnets Fe and FeSn, at 1.7 and 2.6 times the measured."}, "notes": ["BoltzTraP2 interpolated the bands from 881 irreducible k-points. The sums over the Fermi surface are at 300 K, without spin–orbit coupling. The plasma frequency is Drude's, unscreened. All electrons are taken to have one mean free path λ, which isn't calculated. Correlations that make electrons heavier are left out."], "structure": {"cell": {"a": 5.391, "b": 11.426, "c": 6.008, "beta": 110.95}, "sites": [["Ta", "4e", 0, 0.0631, 0.25], ["P", "8f", 0.2198, 0.4071, 0.3168], ["P", "8f", 0.222, 0.273, 0.8123]], "relaxed_in": "r²SCAN", "starting_structure": "a calculated one from the Open Quantum Materials Database"}, "values": {"plasma_frequency_eV": 3.69, "rms_fermi_velocity_1e5_m_per_s": 5.2, "resistivity_times_mean_free_path_1e-16_ohm_m2": 20.0, "lowest_plasma_frequency_eV": 3.15, "highest_plasma_frequency_eV": 4.02, "resistivity_times_mean_free_path_along_best_axis_1e-16_ohm_m2": 17.3, "resistivity_times_mean_free_path_along_worst_axis_1e-16_ohm_m2": 27.8}, "ground_state": {"method": "r²SCAN", "program": "dft", "energy_above_hull_meV_per_atom": 75, "magnetic_order": "none"}, "notes_on_the_results": {"notes": ["The plasma frequency is 4.02 eV at 10° from [10−1], 3.84 along b and 3.15 at 17° from [101], with a root mean square of 3.69. On their own k-mesh, these sums have 0.33 states per eV and atom at the Fermi level.", "The resistivity times λ is 17.3 × 10⁻¹⁶ Ω m² at 18° from c, 17.9 along b and 27.8 at 18° from the normal to the bc plane, with a harmonic mean of 20.0."]}, "run_times": {"this_property": ["r²SCAN single point with band energies, 5 runs (10 atoms, 288 k-points): from 6 s (bands at 144 k-points) to 10 s (bands at 320 k-points) on 16 vCPUs (AMD EPYC), summing to 45 s.", "BoltzTraP2, band interpolation and Boltzmann transport, 3 runs (10 atoms, 4 bands): from 6 s (144 irreducible k-points) to 10 s (881 irreducible k-points) on 4 vCPUs (AMD EPYC), summing to 25 s.", "Together these used 14 vCPU-minutes."]}}